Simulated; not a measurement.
{"film": "amorphous Al₃O₃N", "guest": "Cr", "method": "Plane-wave PAW DFT in our DFT code, at Γ, in fixed periodic cells with one added atom of the guest. Many starts were proposed by a learned potential, and r²SCAN found every structure here, with a cutoff of 330 eV, coarse grids and a held total spin. Energies are single points at those structures, with a free spin and the program's search for lower electronic states, in r²SCAN, r²SCAN+rVV10 and PBEsol at 570 eV, and in HSE06 and DD-PBE0 at 510 eV. (The cutoffs are smooth, and the program's warnings quote their upper ends, 10% higher.) Another method may prefer another site, spin or path than r²SCAN's. DD-PBE0 is PBE0 with 1/ε∞ of exact exchange, here 0.31. A full shell with a wide gap was tested for a magnetic state only in r²SCAN. There is no spin–orbit coupling, and no thermal or zero-point term. A cell's highest filled and lowest empty Kohn–Sham levels are given where they lie at the guest, shifted for its images, which can put them outside the gap.", "cells": "The film is modelled by 6 periodic cells, with no surface, which were chosen from 12 for a low energy and a wide gap. First the learned potential PET-MAD-S 1.6 quenched them from the melt at a median rate of about 60 K/ps, with springs to keep hot anions from pairing. r²SCAN, in an earlier build of our DFT code, then aged each by keeping whichever of over 100 local disturbances lowered it, and r²SCAN+rVV10 relaxed it to zero stress. This record uses 2 of them.", "check_against_measurements": "We found no measured energy of solution or charge level to check these against. Ten ions' bonds in silica, two silicate glasses and As₂Se₃ were a mean of 3.7% from those in X-ray absorption, and mostly too long, which missed our mark of 3%. The measured ions have compensating charges nearby, which these lack, and six are in a glass of another composition.", "known_errors": "Cells scatter by a median 0.14 eV, and in 10 trials another seed's first search moved the stablest energy by a mean of 0.15 eV (each about 6% of a typical one), and at worst by 0.65 eV. In cells four times as large, 9 energies at charge +1 moved by a mean of 0.02 eV (about 1%), 16 at +2 by 0.10 eV (2%), and 10 at higher charges by 0.25 eV (5%), and at worst by 0.53 eV. About a tenth of charged sites have a potential that is centred away from the guest, and can be further off. VASP's r²SCAN, at the same structures, differed from 21 energies of solution by a mean of 0.04 eV (1.5%). A search twice as hard found a site over 0.1 eV lower for 16 of 81 charges, and ended that much higher for 3. Real films have rarer and deeper sites, and other defects, than a few small cells do, and their density may differ.", "film_alone": {"atoms_in_a_cell": {"Al": 48, "N": 16, "O": 48}, "density_g_per_cm3": 3.19, "r²SCAN_permittivity_at_Γ_as_a_median_of_three_cells": {"static": 8.93, "optical": 3.19}, "gap_at_Γ_eV": {"r²SCAN": 3.8, "r²SCAN+rVV10": 3.74, "PBEsol": 3.14, "HSE06": 4.7, "DD-PBE0": 5.99}}, "definitions": "An energy of solution is that of moving one atom from its own crystal (antiferromagnetic bcc Cr, relaxed in each semilocal method on a dense mesh), or from the vacuum, to the lowest site found in a cell. Any electrons go to or from the middle of that method's gap. A real contact sets another Fermi level, and each eV higher adds the charge × 1 eV, so a negative energy needn't mean that the metal dissolves. A charge is the whole cell's, and needn't be the guest's oxidation state. Its images are corrected by Kumagai and Oba's scheme. Charges from 0 to +4 were tried. A learned potential relaxed over 100 starts in a cell, in its voids and its bonds, and at each charge r²SCAN relaxed the lowest few and some others. The guest replaces no atom, so a slow reaction with the film could end lower. A charge has values only if r²SCAN leaves no loose electron, hole or spin in the film in at least half of the cells, though the film's own bonds may take up or give a pair of electrons. A level under 0 or over the gap lies in a band. Two of the film's atoms count as bonded up to 0.33 Å over their covalent radii's sum, unless both are Si, Ge, B or P and they share two or more N, O or C neighbours. A bond is listed as broken or made only if their distance also changes by over 0.5 Å, and a metal's contacts with metals, Si or Ge aren't listed.", "references'_moments_μB": {"the_free_atom": 6.0, "an_atom_of_its_crystal": {"r²SCAN": 2.4, "r²SCAN+rVV10": 2.4, "PBEsol": 0.0}}, "methods_agree_on": {"the_sign_from_its_crystal": true, "the_sign_from_the_free_atom": true}, "doubts": ["Some of these results are doubtful; see the notes after them."], "notes_on_the_results": {"doubts": ["At charge 0 in cell 2, in r²SCAN, r²SCAN+rVV10, PBEsol, HSE06 and DD-PBE0, an electron lies in the film, away from the guest.", "At charge 0 in cell 2, the program questions the state or energy in HSE06 and DD-PBE0 (gap_may_close).", "At charge +3 in cell 1, the film ends 0.59 eV lower in r²SCAN once the guest is taken out again, and that gain isn't counted.", "At charge +4 in cell 1, the film ends 0.59 eV lower in r²SCAN once the guest is taken out again, and that gain isn't counted."]}, "run_times": ["the guest's starting places, by geometry alone, 2 runs: 10 to 12 s each on 4 vCPUs (AMD EPYC 9755).", "relaxations with a learned potential, and not DFT, 20 runs (113 atoms): 6 to 20 s each on one shared H100.", "relaxations at each charge, in r²SCAN at the searches' cutoff, in our DFT code, 2 runs (113 atoms): 203 to 228 s each on one H100.", "single points in r²SCAN, then r²SCAN+rVV10, then PBEsol, with the search for lower states, in our DFT code, 12 runs (112 to 113 atoms): 37 to 274 s each on 8 vCPUs (AMD EPYC, AMD EPYC 9755).", "single points in HSE06, then DD-PBE0, with the search for lower states, in our DFT code, 2 runs (112 atoms): 12 to 13 s each on one H200.", "relaxations of the film with the guest taken out, in r²SCAN at the searches' cutoff, in our DFT code, 2 runs (112 atoms): 190 to 445 s each on 4 vCPUs (AMD EPYC 9755).", "single points in r²SCAN, with the search for lower states, in our DFT code, 2 runs (112 atoms): 88 to 133 s each on 8 vCPUs (AMD EPYC 9755).", "single points in HSE06, then DD-PBE0, with the search for lower states, in our DFT code, 10 runs (113 atoms): 25 to 40 s each on one H100.", "relaxations at each charge, in r²SCAN at the searches' cutoff, in our DFT code (113 atoms): 1,047 s on 4 vCPUs (AMD EPYC 9755).", "the free atom in r²SCAN, in our DFT code (1 atoms): 26 s on 8 vCPUs (AMD EPYC).", "the free atom in r²SCAN+rVV10, in our DFT code (1 atoms): 35 s on 8 vCPUs (AMD EPYC).", "the free atom in PBEsol, in our DFT code (1 atoms): 19 s on 8 vCPUs (AMD EPYC).", "the free atom in HSE06, in our DFT code (1 atoms): 29 s on 8 vCPUs (AMD EPYC).", "the free atom in DD-PBE0, in our DFT code (1 atoms): 46 s on 8 vCPUs (AMD EPYC 9755).", "the guest's own crystal, relaxed in r²SCAN, in our DFT code (2 atoms): 11 s on 8 vCPUs (AMD EPYC).", "the guest's own crystal, relaxed in r²SCAN+rVV10, in our DFT code (2 atoms): 11 s on 8 vCPUs (AMD EPYC).", "the guest's own crystal, relaxed in PBEsol, in our DFT code (2 atoms): 16 s on 8 vCPUs (AMD EPYC)."]}